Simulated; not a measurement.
{"formula": "Na2ThP2", "space_group": "P-3m1", "property": "refractive index and optical absorption", "method": {"name": "r²SCAN by independent particles, moved to HSE06's gap, without excitons, local fields, phonons or spin–orbit coupling", "program": "dft", "known_error": "In our tests on 54 crystals with direct gaps over 1.2 eV, it missed the refractive index measured below the gap by 3% on average, while Abbe numbers were about a quarter too high, and absorption near the edge was often only half the measured."}, "notes": ["The onsets share the error of HSE06's gap. In our tests on 150 semiconductors to which it gave 1 to 4 eV, HSE06 missed the measured gap by 0.3 eV on average, and was up to about 1 eV too narrow in ionic ones.", "Coordinates of k are in the reciprocal axes of the conventional cell.", "The remaining notes are on the crystal's structure and ground state.", "The gap in r²SCAN is typically 20 to 30% too narrow, by our tests."], "structure": {"cell": {"a": 4.385, "c": 7.376}, "sites": [["Na", "2d", "1/3", "2/3", 0.3791], ["Th", "1a", 0, 0, 0], ["P", "2d", "1/3", "2/3", 0.7943]], "relaxed_in": "r²SCAN", "starting_structure": "a calculated one from the Open Quantum Materials Database"}, "values": {"refractive_index_at_long_wavelengths": 2.89, "electronic_permittivity": 8.35, "refractive_index_at_589_nm": 3.67, "refractive_index_at_589_nm_by_polarisation": {"across c": 3.9, "along c": 3.17}, "birefringence_at_long_wavelengths": 0.34, "birefringence_at_589_nm": 0.728, "abbe_number": null, "onset_of_direct_absorption_at_1_per_μm_eV": 2.25, "onset_above_band_gap_eV": 0.27, "onset_of_direct_absorption_at_10_per_μm_eV": 2.34, "direct_absorption_at_589_nm_per_μm": 0, "efficiency_of_an_ideal_solar_cell_0.5_μm_thick_by_direct_absorption_percent": 14.9}, "ground_state": {"method": "r²SCAN", "program": "dft", "energy_above_hull_meV_per_atom": 0, "magnetic_order": "none"}, "notes_on_the_results": {"notes": ["Every transition is moved up by 0.30 eV, which makes the least direct gap 2.25 eV, as in HSE06. The band gap in HSE06 is 1.98 eV, and without phonons nothing is absorbed between the two.", "The transition across r²SCAN's least direct gap, at a point near k = (0.33, 0, 0.42), is weak: its Kane energy 2|p|²/m is 0.54 eV, as a mean over polarisations (0.61 across c and 0.39 along c). The first transition at that point whose mean Kane energy is 1 eV or more lies 0.15 eV higher. But absorption is strong just above that gap, so the transition across the least direct gap doesn't describe the edge.", "Up to 9 eV, the mean ε₂, smoothed by 0.1 eV, has peaks of 13 at 2.7 eV, 12 at 3.7 eV and 9.5 at 6.3 eV.", "The mean index rises by 0.8438 from 656 to 486 nm, for an Abbe number of 3.2, which doesn't count, since the crystal absorbs at or near those wavelengths.", "Sunlight (AM1.5G) offers 15.1 mA/cm² above the band gap of 1.98 eV, of which a film 500 nm thick on a mirror, with no reflection at its front, absorbs 9.7 by direct transitions. With only the radiative loss of a perfect absorber with that gap, a film's efficiency would be 14.9%."]}, "run_times": {"this_property": ["HSE06 single point with band energies (5 atoms, 81 k-points, bands at 6 k-points): 9 s on 16 vCPUs (Intel Xeon).", "r²SCAN single point with independent-particle optics (5 atoms, 196 k-points, 56 bands, k·p interpolation between the k-points): 29 s on 4 vCPUs (Intel Xeon).", "r²SCAN single point with independent-particle optics (5 atoms, 196 k-points, 1 k-point for the optics, 22 empty bands): 8 s on 4 vCPUs (Intel Xeon).", "Together these used 4.9 vCPU-minutes."]}}